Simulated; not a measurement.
{"formula": "Zr2Co4P3", "space_group": "P-62m", "property": "relaxed structure and formation energy", "method": {"name": "r²SCAN", "program": "dft", "known_error": "On magnetic metals in our tests, it missed measured formation enthalpies by 0.08 eV per atom and volumes by 2% on average. Its competing phases and elements may have used one too. Put on one zero, their energies agreed within 0.13 meV per atom in nine of ten, but about one magnetic run in fifty ended in another state."}, "notes": ["A learned potential took the relaxation's first steps, and DFT finished it. No distortion of lower symmetry was looked for, except any that an order of spins or orbitals brings, so the crystal may be unstable against one.", "The hull is built from a list of measured and predicted phases of these elements, in the same method. Most of those were relaxed by a learned potential and then loosely by DFT, which in a few left the potential's cell as it was.", "In our tests the cohesive energies of 22 transition metals missed by 0.4 eV per atom on average, and a compound carries its elements' errors in proportion.", "The states at the Fermi level are averaged over about 0.1 eV.", "A label such as Zr1 counts that element's sites, in the structure's order.", "The formation energy is relative to ω-Zr (lower in r²SCAN than its usual form), ferromagnetic fcc Co (lower in r²SCAN than its usual form) and black P (measured enthalpies usually start from red P or else from white P, which lies higher).", "Our list of phases has no other structure of this formula, so none was compared.", "r²SCAN puts the magnetic metals Cr, Fe and Co too low in energy beside many of their compounds, so one that has been made can seem unstable, most of all where that element is among its competing phases. In our tests, the formation energies of CoSb, Co₂P, Zr₂Co, HfCo₂, FeGe, FeSi and Cr₃Si lay about 0.1 to 0.2 eV per atom above measured ones, but those of Pt's alloys with Cr or Fe (CrPt₃, FePt, FePt₃ and Fe₃Pt) lay about as far below.", "r²SCAN can give a metal moments that are too large, or that the real one lacks, and can choose the wrong order."], "caution": "Some of these results are doubtful; see the notes after them.", "values": {"formation_energy_eV_per_atom": -0.986, "energy_above_hull_meV_per_atom": 0, "cohesive_energy_eV_per_atom": 5.48, "band_gap_eV": 0.0, "states_at_fermi_level_per_eV_per_atom": 0.37, "unenhanced_sommerfeld_coefficient_mJ_per_K2_per_mol_of_atoms": 0.87, "density_g_per_cm3": 7.43, "volume_Å3_per_atom": 12.68, "magnetic_order": "ferromagnetic", "kind_of_order_is_decided_in_this_method": false, "net_moment_μB_per_formula_unit": 0.53, "dimensions_of_bonding": 3, "is_polar": false, "nearest_neighbours_Å": {"Co–P": 2.11, "Zr–P": 2.55}, "neighbours": {"Zr1": "6 P at 2.78 Å, 9 Co (6 at 2.99 and 3 at 3.06 Å) and 3 Zr at 3.54 Å [ZrP₆ trigonal prism]", "Zr2": "5 P (1 at 2.55 and 4 at 2.64 Å), 8 Co (2 at 2.68, 2 at 2.70 and 4 at 2.80 Å) and 2 Zr at 3.54 Å [1 more P at 3.20 Å]", "Zr3": "6 P (2 at 2.74 and 4 at 2.79 Å) and 10 Co at 2.79 to 3.20 Å [ZrP₆ trigonal prism; 2 more P at 3.67 Å]", "Co1": "3 P at 2.11 Å and 6 Zr at 2.79 Å [CoP₃ trigonal plane]", "Co2 and Co3": "4 P at 2.17 to 2.29 Å, 4 Co at 2.60 to 2.62 Å and 4 Zr at 2.68 to 3.06 Å [CoP₄ tetrahedron, angles 105 to 113°]", "Co4": "4 P (1 at 2.18, 1 at 2.31 and 2 at 2.41 Å), 3 Co (2 at 2.60 and 1 at 2.62 Å) and 5 Zr (2 at 2.80, 2 at 2.99 and 1 at 3.20 Å) [CoP₄ tetrahedron, uneven bonds, angles 98 to 118°]", "P1": "5 Co (1 at 2.11, 2 at 2.19 and 2 at 2.28 Å) and 4 Zr at 2.79 Å", "P2": "6 Co (2 at 2.17 and 4 at 2.41 Å) and 3 Zr (1 at 2.55 and 2 at 2.74 Å)", "P3": "5 Co at 2.18 to 2.31 Å and 4 Zr (2 at 2.64 and 2 at 2.78 Å)"}, "lowest_mixture_of_other_formulas": [{"formula": "Zr5Co19P12", "space_group": "P-62m", "share_of_atoms": 0.571, "formation_energy_eV_per_atom": -0.844, "structure_is_from": "the Materials Project"}, {"formula": "ZrCoP", "space_group": "Pnma", "share_of_atoms": 0.429, "formation_energy_eV_per_atom": -1.141, "structure_is_from": "the Materials Project"}], "energy_above_that_mixture_meV_per_atom": -14}, "measured": ["Measured at an unlisted temperature: a = 12.100 Å and c = 3.662 Å (Vestn. L'vov. Un-ta. Ser. Khim., page 49, 1977; COD 1533945). The relaxed volume is 1.6% smaller. Only the cell is compared, since that entry's coordinates are uncertain.", "Measured: volume 12.90 Å³/atom (diffraction)."], "structure": {"cell": {"a": 12.015, "c": 3.653}, "sites": [["Zr", "2c", "1/3", "2/3", 0], ["Zr", "3f", 0.4423, 0, 0], ["Zr", "3g", 0.8242, 0, 0.5], ["Co", "1a", 0, 0, 0], ["Co", "3g", 0.2772, 0, 0.5], ["Co", "6j", 0.1805, 0.373, 0], ["Co", "6k", 0.1261, 0.6439, 0.5], ["P", "3f", 0.1759, 0, 0], ["P", "3f", 0.6541, 0, 0], ["P", "6k", 0.1743, 0.4807, 0.5]], "relaxed_in": "r²SCAN", "before_relaxation": {"source": "a calculated one from the Materials Project", "space_group": "P-62m", "cell": {"a": 12.015, "c": 3.652}, "sites": [["Zr", "2c", "1/3", "2/3", 0], ["Zr", "3f", 0.4425, 0, 0], ["Zr", "3g", 0.8245, 0, 0.5], ["Co", "1a", 0, 0, 0], ["Co", "3g", 0.2775, 0, 0.5], ["Co", "6j", 0.1802, 0.373, 0], ["Co", "6k", 0.126, 0.644, 0.5], ["P", "3f", 0.176, 0, 0], ["P", "3f", 0.6543, 0, 0], ["P", "6k", 0.1743, 0.4808, 0.5]]}}, "notes_on_the_results": {"notes": ["Another state ties with parallel spins, which are shown by convention.", "Through its 6 P, Zr1 shares faces with 2 Zr, edges with 3 Zr and 9 Co, and corners with 6 Zr (Zr–P–Zr 140°) and 12 Co. Through its 5 P, Zr2 shares edges with 4 Zr and 8 Co, and corners with 6 Zr (Zr–P–Zr 138 to 140°) and 10 Co. Through its 6 P, Zr3 shares faces with 2 Zr, edges with 2 Zr and 10 Co, and corners with 6 Zr (Zr–P–Zr 135 to 138°) and 12 Co. Through its 3 to 4 P, each Co shares edges with 4 to 6 Zr and 0 to 4 Co, and corners with 0 to 8 Zr and 8 to 12 Co (Co–P–Co 98 to 137°).", "The relaxed crystal is itself among the listed phases, one from the Materials Project, and the Materials Project or the COD lists a sample in its space group.", "The magnetic order is undecided, since the lowest states are too close to rank with confidence."]}, "run_times": {"relaxation_and_ground_state": ["The learned potential PET-OMat, first guess at the structure, which DFT may not use (36 atoms): 6 s on 4 vCPUs (Intel Xeon).", "r²SCAN single point (36 atoms, 28 k-points, spin-polarised): 92 s on 4 vCPUs (AMD EPYC).", "r²SCAN single point, 25 runs: from 27 s (36 atoms, 176 k-points, light settings) to 11 min (72 atoms, 96 k-points, spin-polarised, light settings) on 16 vCPUs (AMD EPYC), summing to 83 min.", "r²SCAN relaxation (36 atoms, 90 k-points, spin-polarised, 5 steps): 1.7 min on 16 vCPUs (AMD EPYC).", "r²SCAN single point, 23 runs (spin-polarised, light settings): from 5.3 min (36 atoms, 176 k-points) to 96 min (72 atoms, 96 k-points) on 16 vCPUs (AMD EPYC), summing to 4.7 h.", "r²SCAN single point, 15 runs (36 atoms, 176 k-points, spin-polarised, light settings): 5.5 to 22 min each on 32 vCPUs, summing to 2.6 h.", "r²SCAN single point, with its SCF unconverged, 4 runs (36 atoms, 176 k-points, spin-polarised, light settings): 17 to 19 min each on 16 vCPUs (AMD EPYC), summing to 74 min.", "r²SCAN single point with band energies, 2 runs (36 atoms, 224 k-points, spin-polarised): 1.9 min (bands at 32 k-points) and 2.7 min (bands at 70 k-points) on 16 vCPUs (AMD EPYC).", "Together these used 203 vCPU-hours."]}}